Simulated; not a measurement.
{"formula": "La3AgMn4O12", "space_group": "P2", "property": "band gap", "method": {"name": "HSE06, without phonons or spin–orbit coupling", "program": "dft", "known_error": "In our tests HSE06 and r²SCAN disagreed on which magnets are half-metals, as on Co₂MnSi and Co₂FeSi, and we have no test of one spin's gap against measurement."}, "notes": ["HSE06 exaggerates a metal's splitting of the spins, and can make a half-metal of one that really has no such gap, or no moments.", "The calculation keeps the crystal's symmetry, so it could miss a gap that needs orbitals or charges to order, or atoms to pair.", "The remaining notes are on the crystal's structure and ground state.", "r²SCAN+U can choose the wrong magnetic order, or give one to a crystal that really has none."], "caution": "The crystal's structure or ground state is in some doubt; see the notes after the results.", "structure": {"cell": {"a": 5.432, "b": 5.468, "c": 7.716, "beta": 90.37}, "sites": [["Ag", "1a", 0, -0.0029, 0], ["La", "1b", 0, 0.0034, 0.5], ["La", "1c", 0.5, 0.504, 0], ["La", "1d", 0.5, 0.5066, 0.5], ["Mn", "2e", 0.001, 0.5009, 0.2455], ["Mn", "2e", 0.4994, 0.0033, 0.7545], ["O", "1a", 0, 0.4478, 0], ["O", "1b", 0, 0.5503, 0.5], ["O", "1c", 0.5, 0.0542, 0], ["O", "1d", 0.5, 0.9592, 0.5], ["O", "2e", 0.2358, 0.7641, 0.7667], ["O", "2e", 0.2397, 0.2411, 0.2862], ["O", "2e", 0.2699, 0.2734, 0.7197], ["O", "2e", 0.279, 0.7231, 0.2352]], "relaxed_in": "r²SCAN+U (U = 1.7 eV on Mn)", "starting_structure": "a calculated one from the Alexandria database"}, "values": {"band_gap_eV": 0.0, "gap_of_one_spin_eV": 3.63, "sizes_of_the_largest_moments_within_atomic_spheres_μB": {"Mn": 3.12}}, "ground_state": {"method": "r²SCAN+U", "program": "dft", "energy_above_hull_meV_per_atom": 33, "band_gap_eV": 0.0, "magnetic_order": "ferromagnetic"}, "notes_on_the_results": {"notes": ["It is a half-metal in HSE06: the minority spin has a gap of 3.63 eV, with the Fermi level about 1.3 eV above the gap's lower edge.", "In r²SCAN+U it is a half-metal too.", "The remaining notes are on the crystal's structure and ground state.", "The crystal comes out as a metal with its U, which suits insulators: a U favours moments, and an order of charges or orbitals that would open a gap can be missed."]}, "run_times": {"this_property": ["HSE06 single point with band energies, 2 runs (20 atoms, 64 k-points, bands at 6 k-points, spin-polarised): 2.3 to 2.8 min each on 16 vCPUs (AMD EPYC).", "PBEsol+U single point, 6 runs (20 atoms, 12 k-points, spin-polarised): 12 to 19 s each on 4 vCPUs (AMD EPYC), summing to 87 s.", "PBEsol+U search for the lowest filling of the orbitals (20 atoms, 12 k-points, spin-polarised, light settings): 2.4 min on 4 vCPUs (AMD EPYC).", "Together these used 97 vCPU-minutes."]}}